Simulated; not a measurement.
{"formula": "MgZn3", "space_group": "R-3m", "property": "surface energy and work function", "of": {"face": "(1 0 -1 1)", "termination": "half a plane of Mg, with Zn at 0.35 Å beneath it as cut"}, "method": {"name": "r²SCAN on a slab", "program": "dft", "known_error": "In our r²SCAN tests, work functions were 0.2 eV too low on average and up to 0.7 (37 faces of 16 crystals), and five elements' mean surface energies within 21% of measurement; compounds' are untested."}, "notes": ["The surface stress is rough: in our test on one face of a metal, it went from 0.8 to 1.9 N/m with the mesh and the thickness.", "The cut leaves half of one plane on each side, and a face that ends in a whole plane can have very different values.", "The slab is bare and stoichiometric. A learned potential (PET-OMat) chose its cut and starting positions, from which r²SCAN relaxed it. A reconstruction may have been missed, and no other thickness was tried."], "caution": "The crystal's structure or ground state is in some doubt; see the notes after the results.", "structure": {"cell": {"a": 5.127, "c": 25.16}, "sites": [["Mg", "3a", 0, 0, 0], ["Mg", "6c", 0, 0, 0.1425], ["Zn", "3b", 0, 0, 0.5], ["Zn", "6c", 0, 0, 0.3336], ["Zn", "18h", 0.1648, 0.8352, 0.2491]], "relaxed_in": "r²SCAN", "starting_structure": "a calculated one from the Alexandria database", "slab": {"atoms": 72, "thickness_A": 13.1, "surface_cell": {"a": 8.89, "b": 10.25, "gamma": 73.3}}}, "values": {"surface_energy_J_per_m2": 0.91, "work_function_eV": 4.02, "tensile_surface_stress_averaged_over_directions_N_per_m": 1.9, "outer_atoms_move_out_from_slab_middle_A": {"Mg": -0.32}}, "ground_state": {"method": "r²SCAN", "program": "dft", "energy_above_hull_meV_per_atom": 24, "magnetic_order": "none"}, "notes_on_the_results": {"notes": ["The cut breaks 38.9 Mg–Zn (2.95 to 3.33 Å), 16.0 Zn–Zn (2.53 to 2.96 Å) and 6.9 Mg–Mg (3.20 to 3.59 Å) bonds per nm², for the two new faces together.", "Another cut of this face gives 0.92 J/m², as the mean of its two sides.", "The remaining notes are on the crystal's structure and ground state.", "The crystal's relaxation began in space group C2/m with 12 atoms in the primitive cell, and ended within 0.03 Å of the higher symmetry of space group R-3m.", "Learned potentials relaxed some other structures of this formula and put them higher, and DFT didn't calculate them, so one may still be lower."]}, "run_times": {"this_property": ["The learned potential PET-OMat, first guess at the structure, which DFT may not use (12 atoms): 9 s on 4 vCPUs (Intel Xeon).", "The learned potential PET-OMat, screening and relaxations of candidate slabs, 3 runs (at most 112 atoms): from 83 s (1 face) to 8.4 min (12 faces) on 16 vCPUs (AMD EPYC), summing to 12 min.", "r²SCAN relaxation in a fixed cell, 4 runs (cell with vacuum): from 32 s (24 atoms, 64 k-points, 4 steps) to 4.1 min (72 atoms, 20 k-points, 5 steps) on 16 vCPUs (Intel Xeon), summing to 8.5 min.", "r²SCAN single point, 8 runs: from 51 s (12 atoms, 968 k-points) to 2.8 min (72 atoms, 42 k-points, cell with vacuum) on 16 vCPUs (Intel Xeon), summing to 14 min.", "Together these used 9.0 vCPU-hours.", "These runs were for 4 cuts of its faces together."]}}